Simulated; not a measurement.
{"formula": "Y3Ni13B2", "space_group": "P6/mmm", "property": "Bader charges", "method": {"name": "r²SCAN, with Bader's analysis of the density", "program": "our DFT code", "known_error": "In our tests on over 100 crystals, our DFT code's and VASP's mean charges of an element differed by 0.01 e in the median, and by about 0.3 e at most, in perchlorates, where our DFT code's match a calculation with all the electrons."}, "notes": ["A Bader charge is not an oxidation state: in a salt it's usually smaller, and in an alloy it also counts how the atoms share the space.", "Our own script averages the atoms' charges, and gives any maximum of the density on a bond between two like atoms of a non-metal or metalloid to those atoms.", "Electrons between the atoms, as in an electride, count as an atom's unless the density has a maximum there."], "caution": "The crystal's structure or ground state is in some doubt; see the notes after the results.", "structure": {"cell": {"a": 4.911, "c": 10.795}, "sites": [["Y", "1a", 0, 0, 0], ["Y", "2e", 0, 0, 0.3272], ["Ni", "3g", 0.5, 0, 0.5], ["Ni", "4h", "1/3", "2/3", 0.3198], ["Ni", "6i", 0.5, 0, 0.1338], ["B", "2c", "1/3", "2/3", 0]], "relaxed_in": "r²SCAN", "starting_structure": "a calculated one from the Materials Project"}, "values": {"mean_charges_e": {"Y": 1.72, "Ni": -0.34, "B": -0.34}, "mean_basin_volumes_Å3": {"Y": 13.9, "Ni": 12.9, "B": 7.8}}, "ground_state": {"method": "r²SCAN", "program": "our DFT code", "energy_above_hull_meV_per_atom": 2, "magnetic_order": "antiferromagnetic", "kind_of_order_is_decided_in_this_method": false}, "notes_on_the_results": {"notes": ["The remaining notes are on the crystal's structure and ground state.", "The magnetic order is undecided, since the lowest states are too close to rank with confidence. DFT often gives a metal weak moments that the real one lacks, so this one's may not be real."]}, "run_times": {"this_property": ["Our DFT code, r²SCAN single point with Bader charges (36 atoms, 300 k-points, spin-polarised): 89 s on 16 vCPUs (AMD EPYC)."]}}